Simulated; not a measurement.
{"formula": "Ba2Ge2Te5", "space_group": "Pna2_1", "property": "point defect", "of": {"defect": "I on Te's site", "site": ["Te", "4a", 0.0811, 0.7013, 0.5549]}, "method": {"name": "DD-RSH-CAM supercell at one k-point, with the atoms held where r²SCAN+rVV10 left them after a search in PBEsol, and corrected for its size", "program": "VASP 6.6.1, with our DFT code for the band gap and the permittivities, and pydefect 0.10.1 for the correction", "known_error": "Seventeen donors' levels were 0.19 eV from measured ones on average, but the six deeper than 0.1 eV were 0.4 off and the worst 1.7."}, "notes": ["Charges from +1 to −1 were calculated, in a supercell of 72 atoms whose images lie 13.6 Å apart. There, at one mean-value k-point, away from Γ, VASP relaxed twelve defect structures with PBEsol, and then, with r²SCAN+rVV10, the best at each charge that the defect held. A relaxation stops, often at its first step in the second functional, once it is predicted to gain under 4 meV more in the first or 8 meV in the second, and that gain is counted. One that runs out of steps may have up to 50 meV left. The size correction (after Kumagai and Oba) uses a static permittivity of 13.5 to 14.6 by axis. Of three sites it is on the one that is lowest at a charge of +1, by 0.36 and 0.80 eV in PBEsol. Its other charges were started only there, and on another site its levels may differ. Of the five sites that Te has, only three were calculated.", "Only the nearest neighbours are listed, so longer bonds may be left out.", "The remaining notes are on the crystal's structure and ground state.", "Without spin–orbit coupling, a narrow gap in r²SCAN+rVV10 of a compound of Sb, Te, Hg or Tl can be too wide as well as too narrow."], "values": {"host_band_gap_eV": 1.49, "stable_charges": [1, -1], "further_charges_may_be_stable": true, "transition_levels": [{"charges": "+1/-1", "above_valence_band_eV": 1.24, "below_conduction_band_eV": 0.25}]}, "structure": {"cell": {"a": 13.426, "b": 9.211, "c": 9.993}, "sites": [["Ba", "4a", 0.1658, 0.1044, 0], ["Ba", "4a", 0.181, 0.0613, 0.4829], ["Ge", "4a", 0.0223, 0.3213, 0.6901], ["Ge", "4a", 0.0634, 0.5246, 0.3563], ["Te", "4a", 0.0044, 0.9545, 0.2382], ["Te", "4a", 0.0551, 0.6774, 0.9483], ["Te", "4a", 0.0811, 0.7013, 0.5549], ["Te", "4a", 0.2116, 0.3766, 0.2624], ["Te", "4a", 0.2151, 0.3441, 0.7178]], "relaxed_in": "r²SCAN+rVV10", "starting_structure": "a calculated one from the Materials Project"}, "ground_state": {"method": "r²SCAN+rVV10", "program": "our DFT code", "energy_above_hull_meV_per_atom": 0, "magnetic_order": "none"}, "notes_on_the_results": {"notes": ["VASP then ran DD-RSH-CAM on three of the defect's structures and on the perfect cell, with the atoms held. Those are the states that were stable in r²SCAN or might become so, and the hybrid hasn't tested any other charge. The valence-band top is the perfect cell's highest level, moved by r²SCAN's step from its k-point to the true top, and the gap of 1.5 eV is DD-RSH-CAM's by our DFT code. These values leave out spin–orbit coupling, which narrows the ground state's gap by 0.04 eV. DD-RSH-CAM's share of exact exchange falls from 100% at short range to 11% at long range, which is the inverse of the crystal's electronic permittivity, and is half way between at 0.4 Å.", "As the Fermi level rises through the gap, the defect's charge goes from +1 to −1. (+1/−1) lies 1.24 eV above the valence-band top and 0.25 eV below the conduction-band bottom. It takes more than one electron at once, but there the charge 0 lies 0.00 eV higher, so near that a negative U isn't shown.", "Counting from the valence-band top, the study from r²SCAN+rVV10's energies, in HSE06's gap of 1.3 eV, has (+1/0) at 1.08 eV; (0/−1) at 1.15 eV. That puts (+1/0) 0.26 eV and (0/−1) 0.20 eV below HSE06's conduction-band bottom.", "At a charge of +1, it has 3 Ba at 3.56 to 3.75 Å, 4 Ge at 3.73 to 4.13 Å and 6 Te at 3.94 to 4.15 Å, where Te had 4 Ge at 2.58 to 4.14 Å, 3 Ba at 3.56 to 3.81 Å and 6 Te at 3.83 to 4.09 Å, and one Ge atom has moved 1.3 Å away from the defect's site. At a charge of −1, it has 3 Ge at 3.37 to 4.01 Å, 3 Ba at 3.55 to 3.78 Å and 4 Te at 3.85 to 4.11 Å, where Te had 2 Ge at 2.58 to 3.83 Å, 3 Ba at 3.56 to 3.81 Å and 4 Te at 3.83 to 4.09 Å, and one Ge atom has moved 1.5 Å away from the defect's site."]}, "run_times": {"this_property": ["Our DFT code, r²SCAN DFPT permittivity and Born charges with their ground state (36 atoms, 24 k-points, further k-points of its own for the field's response): 2.8 min on 16 vCPUs (AMD EPYC).", "Our DFT code, RPA@r²SCAN dielectric matrix at one q-point with its ground state (36 atoms, 1 k-point, 5,156 empty bands, 100 eV screening cutoff): 11 min on 16 vCPUs (Intel Xeon).", "Our DFT code, DD-RSH-CAM single point (36 atoms, 4 k-points): 8.2 min on 32 vCPUs (Intel Xeon).", "Our DFT code, DD-RSH-CAM's screened stand-in single point with band energies (36 atoms, 4 k-points, bands at 3 k-points): 14 min on 32 vCPUs (Intel Xeon).", "Our DFT code, r²SCAN single point (36 atoms, 8 k-points): 46 s on 4 vCPUs (AMD EPYC).", "Our DFT code, r²SCAN single point (36 atoms, 36 k-points): 34 s on 16 vCPUs (AMD EPYC).", "Our DFT code, r²SCAN single point with band energies, 4 runs (36 atoms, 8 k-points): from 39 s (bands at 14 k-points) to 1.8 min (bands at 53 k-points) on 16 vCPUs (AMD EPYC), summing to 4.3 min.", "Our DFT code, HSE06 single point with band energies (36 atoms, 4 k-points, bands at 3 k-points): 6.3 min on 32 vCPUs (Intel Xeon).", "Our DFT code, r²SCAN single point with band energies (36 atoms, 24 k-points, bands at 4 k-points): 44 s on 16 vCPUs (Intel Xeon).", "Our DFT code, r²SCAN DFPT Γ-point phonons, permittivity and Born charges with their ground state (36 atoms, 24 k-points, further k-points of its own for the field's response): 23 min on 16 vCPUs (Intel Xeon).", "pydefect, finite-size charge corrections, 13 runs: 2 to 4 s each on 4 vCPUs, summing to 34 s.", "Its runs, timed or not, include those on the perfect crystal, and the semilocal search for the defect's structures."]}}